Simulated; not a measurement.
{"formula": "UNb3O10", "space_group": "Fddd", "property": "orbital make-up of the electronic states", "method": {"name": "r²SCAN+U (U = 1 eV on uranium), with Löwdin's projections of the states", "program": "dft", "known_error": "We haven't tested it with a U on an f shell, and without a U another choice of orbitals often changes a share by 10 to 60% of itself, and typically moves a centre by 0.1 eV, or by 0.3 for an early metal's d and 0.7 for a metal's p."}, "notes": ["The DFT code projects the states on free atoms' orbitals, made orthogonal by Löwdin's method, and our own script averages over energy, so counts and shares are approximate.", "A shell's centre is the mean energy of the middle 80% of its filled states, over all its element's atoms, and its marks are the means around their 10% and 90% points. Its count includes its share of the bonds, so a formally empty shell has one too.", "What a shell has below the lowest energy that is counted, as in the 2s bands of N, O and F, is left out, so its count can be short.", "Energies are from the valence-band top, and states are counted down to −12 eV. A shell may have gaps between its marks, so its centre is a mean and needn't be a level. Weight in a distant band can pull a mark far out, and the centre too.", "The U lowers the filled states of the shell that it acts on and raises the empty ones, so these figures depend on its size.", "In reality the 5f states of U are much changed by spin–orbit coupling and by correlation, which are left out, so their figures are only a rough guide.", "The shares of the highest filled and the lowest empty state are means over any states that are degenerate with them. Those within 0.3 eV can differ, since a flatter band nearby can outweigh that state.", "The rest of the states lies in shells that aren't named, such as most elements' outer s, or in no orbital, as between the atoms. Most metals' empty p shells aren't projected on, so their neighbours' counts and shares take in part of that weight.", "The d shell of U is wide enough to take in part of the neighbours' states, so its weight in the filled states can be too high.", "The remaining notes are on the crystal's structure and ground state.", "The ground state's moments on uranium are the spins alone, without the orbital moments that spin–orbit coupling brings. The real moments on uranium, and their order, may be quite different, or they may vanish.", "In our tests on UO₂, CeO₂ and CeF₃, the gap in r²SCAN+U was about 1 to 3 eV too narrow (against the measured gaps in Chen and Kaltsoyannis, J. Phys. Chem. C 126, 11426, 2022; Lukens et al., Chemical Science, 2023; and Itoh et al., Journal of Luminescence, 2009).", "With spin–orbit coupling a gap in r²SCAN+U is usually too narrow, so it needn't be nearer the real one than the gap without.", "r²SCAN+U can choose the wrong magnetic order, or give one to a crystal that really has none."], "caution": "The crystal's structure or ground state is in some doubt; see the notes after the results.", "structure": {"origin_choice": 2, "cell": {"a": 7.449, "b": 12.857, "c": 15.871}, "sites": [["U", "8a", 0.125, 0.125, 0.125], ["Nb", "8b", 0.125, 0.125, 0.625], ["Nb", "16g", 0.125, 0.125, 0.3849], ["O", "16f", 0.125, 0.3271, 0.125], ["O", "16g", 0.125, 0.125, 0.0071], ["O", "16g", 0.125, 0.125, 0.5004], ["O", "32h", 0.0712, 0.2735, 0.8779]], "relaxed_in": "r²SCAN+U (U = 1 eV on uranium)", "starting_structure": "a measured one from the Crystallography Open Database"}, "values": {"filled_shells": {"U 6d": {"electrons_per_atom": 1.5, "centre_eV": -4.16, "lower_mark_eV": -5.9, "upper_mark_eV": -2.9}, "U 5f": {"electrons_per_atom": 2.7, "centre_eV": -1.74, "lower_mark_eV": -3.6, "upper_mark_eV": 0.0}, "Nb 4d": {"electrons_per_atom": 2.4, "centre_eV": -5.17, "lower_mark_eV": -6.6, "upper_mark_eV": -3.3}, "O 2p": {"electrons_per_atom": 4.7, "centre_eV": -3.7, "lower_mark_eV": -6.0, "upper_mark_eV": -2.1}}, "shares_within_0.3_eV_of_the_valence_band_top_percent": {"U 5f": 96, "O 2p": 3, "Nb 4d": 1}, "shares_within_0.3_eV_of_the_conduction_band_bottom_percent": {"Nb 4d": 88, "O 2p": 7, "U 5f": 4, "U 6d": 1, "the rest": 1}, "shares_of_the_highest_filled_state_percent": {"U 5f": 96, "O 2p": 4, "the rest": 1}, "shares_of_the_lowest_empty_state_percent": {"Nb 4d": 92, "O 2p": 4, "U 5f": 4, "the rest": 1}, "other_spins_edge_below_the_valence_band_top_eV": 1.45, "other_spins_edge_above_the_conduction_band_bottom_eV": 0.01, "top_and_bottom_have_opposite_spins": false}, "ground_state": {"method": "r²SCAN+U", "program": "dft", "energy_above_hull_meV_per_atom": 3, "magnetic_order": "ferromagnetic", "kind_of_order_is_decided_in_this_method": false}, "notes_on_the_results": {"notes": ["The remaining notes are on the crystal's structure and ground state.", "The magnetic order is undecided, since the lowest states are too close to rank with confidence.", "The electrons with a U may settle in several states, and this is the lowest that a search found in this cell."]}, "run_times": {"this_property": ["r²SCAN+U single point with density of states (28 atoms, 5×5×5 k-mesh, 10×10×10 k-mesh for the density of states, spin-polarised): 2.3 min on 16 vCPUs (AMD EPYC)."]}}